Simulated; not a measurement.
{"formula": "CaCu2GeS4", "space_group": "I-42m", "property": "Pockels effect", "method": {"name": "r²SCAN perturbation theory for χ⁽²⁾, the Raman tensors, the Born charges and the vibrations at Γ, in a clamped cell at 0 K and at low optical frequency", "program": "The DFT code, with our own scripts for combining those by Veithen, Gonze and Ghosez's formula", "known_error": "In our tests on ten bulk crystals with gaps over 1.5 eV in r²SCAN, a main entry was typically 16% from the measured one and 0.6 to 1.3 times it, but three or four times off against films of AlN and GaN, and other entries were rougher."}, "notes": ["r is in Voigt's notation, with x, y and z along a, b and c. Symmetry gives the entries that aren't listed, and all change sign in the inverted crystal.", "Each largest value is over all polarisations of the light and directions of the field. The field's sense, which isn't given, is the one that makes r positive, and its parts' signs follow that.", "A field E changes the refractive index n by −n³rE/2.", "Copper's filled 3d levels lie too high in r²SCAN, which often makes the gap far too narrow, so the electrons' response may be several times too large.", "The remaining notes are on the crystal's structure and ground state.", "r²SCAN puts Cu's and Ag's filled d levels too high, so such a compound's gap is typically 0.6 to 1.1 eV too narrow, and can close."], "values": {"largest_r_pm_per_V": 3.52, "largest_n3r_pm_per_V": 60.8, "largest_n3r_over_the_permittivity_along_the_field_pm_per_V": 6.29, "of_the_largest_r": {"light_polarised": "at θ = 46° from z and φ = 45° from x", "field": "at θ = 78° from z and φ = 45° from x", "electrons_part_pm_per_V": 1.81, "ions_part_pm_per_V": 1.71, "clamped_permittivity_along_the_field": 9.66, "vibrations_that_give_most": [{"frequency_cm-1": 244, "part_pm_per_V": 2.8, "kinetic_energy": "72% on S and 13% on Cu"}, {"frequency_cm-1": 392, "part_pm_per_V": -0.5, "kinetic_energy": "75% on S and 25% on Ge"}]}, "r_pm_per_V": {"r41": 3.45, "r63": 1.44}, "electrons_parts_pm_per_V": {"r41": 1.67, "r63": 1.61}, "ions_parts_pm_per_V": {"r41": 1.77, "r63": -0.17}, "refractive_indices_for_light_polarised": {"across c": 2.608, "along c": 2.557}}, "structure": {"cell": {"a": 5.884, "c": 9.432}, "sites": [["Ca", "2a", 0, 0, 0], ["Cu", "4d", 0, 0.5, 0.25], ["Ge", "2b", 0, 0, 0.5], ["S", "8i", 0.2134, 0.2134, 0.3579]], "relaxed_in": "r²SCAN", "starting_structure": "a calculated one from the Alexandria database"}, "ground_state": {"method": "r²SCAN", "program": "dft", "energy_above_hull_meV_per_atom": 65, "magnetic_order": "none"}, "notes_on_the_results": {"notes": ["The electrons' response keeps r²SCAN's own gap, which is about 1.6 eV on its k-mesh, though a mesh can miss the band edges. The cell is clamped, as above its acoustic resonances, so the part that a piezoelectric strain adds is left out.", "The product n³r is largest for about the same light and field as r.", "The ratio of n³r to the clamped permittivity along the field is largest for about the same light and field as r."]}, "run_times": {"this_property": ["r²SCAN DFPT Raman tensors and χ⁽²⁾ with their ground state (8 atoms, 4×4×4 k-mesh, 7×7×7 k-mesh for the density and further k-points of its own for the field's response): 2.3 min on 16 vCPUs (Intel Xeon).", "r²SCAN DFPT Γ-point phonons, permittivity and Born charges with their ground state (8 atoms, 5×5×5 k-mesh, further k-points of its own for the field's response): 14 s on 16 vCPUs (AMD EPYC).", "Together these used 40 vCPU-minutes."]}}